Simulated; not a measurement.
{"formula": "K7CaY2B15O30", "space_group": "R32", "property": "band gap under pressure", "method": {"name": "r²SCAN, from cells of slightly less and more volume with the shape and atoms relaxed, at 0 K", "program": "dft", "known_error": "In our tests of r²SCAN on nine mostly stiff crystals without moments, the gap's dE/d ln V was on average 1.0 eV from the measured one and its dE/dP 7 meV per GPa, though a soft crystal's error per GPa can be many times that."}, "notes": ["The remaining notes are on the crystal's structure and ground state.", "The gap in r²SCAN is typically 20 to 30% too narrow, by our tests."], "caution": "Some of these results are doubtful; see the notes after them.", "structure": {"cell": {"a": 13.296, "c": 14.939}, "sites": [["K", "3a", 0, 0, 0], ["K", "9d", 0.4924, 0, 0], ["K", "9e", 0.4657, 0, 0.5], ["Ca", "3b", 0, 0, 0.5], ["Y", "6c", 0, 0, 0.2785], ["B", "9d", 0.7505, 0, 0], ["B", "18f", 0.0804, 0.5578, 0.2748], ["B", "18f", 0.0963, 0.8687, 0.1382], ["O", "18f", 0.0041, 0.8178, 0.0797], ["O", "18f", 0.0096, 0.4899, 0.204], ["O", "18f", 0.0321, 0.5951, 0.3394], ["O", "18f", 0.0589, 0.1425, 0.6129], ["O", "18f", 0.0578, 0.1628, 0.2027]], "relaxed_in": "r²SCAN", "starting_structure": "a measured one from the Crystallography Open Database"}, "values": {"gap_slope_with_pressure_meV_per_GPa": null, "gap_slope_with_log_volume_eV": null, "least_direct_gap_slope_with_log_volume_eV": null, "hydrostatic_bulk_modulus_GPa": 42.4}, "ground_state": {"method": "r²SCAN", "program": "dft", "energy_above_hull_meV_per_atom": 2, "band_gap_eV": 5.02, "magnetic_order": "none"}, "notes_on_the_results": {"notes": ["With 2% less and more volume (steps of 0.02 in ln V), and the shape and atoms relaxed, the pressure changes by +0.79 and −0.91 GPa, which is a bulk modulus of 42.4 GPa. Each 1% of volume changes a by 0.40% and c by 0.20%.", "The r²SCAN gap changes by +60 meV when squeezed and by −37 meV when stretched. Those make no single slope. The squeezed side alone gives a dE/d ln V of −3.01 eV and the stretched side −1.84, and neither counts as a result.", "The least direct gap changes by +58 meV when squeezed and by −46 meV when stretched. Those make no single slope. The squeezed side alone gives a dE/d ln V of −2.88 eV and the stretched side −2.31, and neither counts as a result."]}, "run_times": {"this_property": ["r²SCAN relaxation in a fixed cell, 7 runs (55 atoms, 54 k-points): from 32 s (1 step) to 92 s (7 steps) on 16 vCPUs (AMD EPYC), summing to 8.1 min.", "r²SCAN single point with band energies, 3 runs (55 atoms, 3×3×3 k-mesh, bands at 9 k-points): 18 to 23 s each on 16 vCPUs (AMD EPYC), summing to 61 s.", "Together these used 2.4 vCPU-hours."]}}